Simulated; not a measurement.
{"what": "the O 1s and Si 2p XPS lines at a defect", "defect": "a dangling bond on N, backed by two Si", "passivant": "O in place of the N", "place": "2.0 Å into the amorphous SiO₂ from interface 2, Si(001) under nitrided SiO₂", "stack": "nitrided SiO₂ on Si(001)", "series": ["XPS lines: one dangling bond's passivants (at H146, a dangling bond on N, backed by two Si) in a stack of nitrided SiO₂ on Si(001), by the passivant"], "model": "The clean cell has 262 atoms and is 12.2 × 12.2 Å in the plane. It repeats 18 Å of Si and 12 Å of amorphous SiO₂, with no vacuum. In the plane the Si has r²SCAN's lattice constant (a = 5.444 Å). The film is one small, fully bonded network of about 2.3 g/cm³, which stands in for the glass. It has six N atoms near interface 1 and three near interface 2, but its band edges and permittivity are taken as the pure oxide's. The channel's atoms with one, two and three bonds to O or N number 4, 4 and 2 at interface 1, and 4, 6 and 1 at interface 2. The cell is one of 48 networks that were annealed by switching bonds under a model of springs, with five H atoms on chosen sorts of site. The learned potential PET-MAD relaxed the lowest, and r²SCAN chose among eight for a low energy, a clean gap, a small field in the channel and a usual density. The cell was aged until 47 anneals and pushes with PET-MAD proposed nothing that r²SCAN put 0.01 eV lower. r²SCAN then relaxed its atoms and its period. A real interface has many local structures, and this is only one.", "method": "XPS binding energies by ΔSCF in VASP 6.6.1, with plane waves to 420 eV and PAW potentials, in the screened hybrid HSE06, the meta-GGA r²SCAN and the GGA PBEsol, each self-consistent. A binding energy is the total energy with one core electron taken from one atom, less the ground state's, with the atoms held. The valence electrons relax about the hole. The hole is spherical and has no spin, and the other core electrons are frozen, so there are no multiplets, spin–orbit splittings, satellites or widths. The structures were relaxed beforehand in our DFT code's HSE06. The runs have the one k-point (¼, ¼, ¼). The electron leaves the cell, and the hole's periodic images are removed by this study's own solution of Komsa and Pasquarello's model, with the layers' calculated optical permittivities. That leaves a lone hole at its nearest interface, with the thick layer on each side going on for ever, and with any layer of under 8.5 Å between them as it is. No layer has free carriers. The defect has the lowest form that a search found near its site, from starts that were built by rule or proposed by learned potentials. It's named as it was built, and its bonds show what it became. Only a few of the added and near atoms have a hole. Most near ones were picked for a bond to an added atom or for the largest change of their potential in our DFT code, so they aren't typical. Each charge has the spin that a search for lower electronic states found in our DFT code, and keeps it with the hole. Of the charges that stayed at the defect, those given are up to three that HSE06 has lowest as the Fermi level crosses the gap of Si, with the one at its top, and the neutral one of a bare O vacancy. None under −4 was tried, and those over +4 only for some impurities and added protons. The defect's own images are removed by that model too, with static permittivities, and its cell is lined up with the clean stack at the far atoms. The PAW files are H, N, O and Si_GW. VASP's warning from BRMIX comes once, as a charged cell's run starts from neutral atoms' densities, and is harmless there. Where mixing didn't settle, a run went on by direct minimisation, and any error from FEXCP is that first try's.", "known_errors": "Against measurements, this study's HSE06 values (r²SCAN's at metals) were off on average by 0.32 eV (28.4%) in 55 shifts of atoms at interfaces or defects (with the right sign in 50 of the 51 of 0.3 eV or more), 0.33 eV (12.1%) in 16 shifts between layers (with the right sign in 16 of the 16 of 0.3 eV or more) and 0.42 eV (42% of a typical shift of 1 eV) in 38 lines counted from another element's or from a metal's Fermi level. Our marks are 25% with nine right signs in ten for each of the first two groups, and 0.5 eV for the third. By those, the first misses. Without GeO₂'s values, whose miss led us to change Ge's PAW file, the first group was 0.29 eV (26.6%) off, and the first misses. 49 more measured values have no calculated one. A measured peak's assignment to a bonding is itself often inferred, and some were measured on another shell, as Ga's and Ge's 3d. Of the shifts in the first two groups, O's 12 were 0.50 eV (32.1%) off; Si's 36 were 0.20 eV (10.8%) off. As a test of the frozen core, HSE06's shifts between gas molecules were set against all-electron ΔSCF in PySCF: O 1s was, on average over 15 shifts, 0.02 eV (1%) off; Si 2p was, on average over 5 shifts, 0.26 eV (12%) too large. In r²SCAN, a cell of twice the area moved six shifts in three clean stacks by up to 0.04 eV (4% of a shift of 1 eV), and a 4 × 4 mesh of k-points by up to 0.01. A shift between two layers includes this model's interface dipole. Its error can only be judged from the band offsets, which have the functional's own error too. Over this study's defects the size checks average 0.02, 0.03 and 0.07 eV at charges 0, ±1 and ±2 (about 9, 3 and 6% of the initial-state changes), though far-reaching forms have none. At ±3 and ±4, where few have one, the correction for the defect's images averages 0.4 eV (25%). No higher charge has one, so those are the least sure. ", "conventions": "A shift is positive where the binding energy is higher, and counts from a layer's mean line in the clean stack: O 1s from that of the amorphous SiO₂ and Si 2p from that of the Si. A mean line is that of the layer's regular inner atoms, with their mean initial state and the mean screening of up to three of them. A shift's initial-state part is that of the core's Kohn–Sham level in the ground state, and its final-state part is the rest, which comes from how the hole is screened. Each binding energy is calculated as a difference from the same line in a gas, and put on an absolute scale by the measured O 1s at 539.9 eV in H₂O (as given in Huang, J. Chem. Theory Comput., 20, 7990, 2024) and Si 2p at 107.3 eV in SiH₄ (as given in Ozaki, arXiv:1607.05544, 2016). A shift uses no measured value. The valence edge of Si is its bulk's, at the layer's middle in the clean stack, in each functional's own bands, and a crystal's includes spin–orbit coupling. Its distance from this cell's last filled level is our DFT code's, with r²SCAN's for PBEsol. A measurement from the Fermi level is higher by that level's height over the edge. An IAO charge is an atom's charge in our DFT code's intrinsic atomic orbitals, in HSE06, without the hole. Atoms keep their numbers in the clean stack. A depth counts from the plane that divides two layers, which an interface's own atoms can lie on either side of. Both interfaces are Si(001) under nitrided SiO₂. Added atoms follow the last. A change is an atom's binding energy with the defect, less its own in the clean stack. Places in Å count from the defect's centre, with z across the layers.", "mean_lines_of_the_clean_stack": [{"line": "Si 2p", "layer": "Si", "inner_atoms": 90, "of_which_a_hole_counts_in_the_mean": 1, "shift_eV": "the zero", "Si 2p binding energy from the valence edge of Si, eV": {"HSE06": 99.14, "r²SCAN": 99.28, "PBEsol": 99.6}, "standard_deviation_of_their_initial_state_shifts_in_PBEsol_eV": 0.07, "slope_of_the_layer's_initial_state_shifts_along_z_in_PBEsol_eV_per_nm": 0.01, "part of the line that is screening by the other layers, in the continuum model, eV": 0.02}, {"line": "Si 2p", "layer": "amorphous SiO₂", "inner_atoms": 15, "of_which_a_hole_counts_in_the_mean": 3, "shift_eV": {"HSE06": 4.03, "r²SCAN": 4.15, "PBEsol": 3.76}, "Si 2p binding energy from the valence edge of Si, eV": {"HSE06": 103.17, "r²SCAN": 103.43, "PBEsol": 103.36}, "standard_deviation_of_their_initial_state_shifts_in_PBEsol_eV": 0.15, "slope_of_the_layer's_initial_state_shifts_along_z_in_PBEsol_eV_per_nm": -0.05, "part of the line that is screening by the other layers, in the continuum model, eV": -0.24}, {"line": "O 1s", "layer": "amorphous SiO₂", "inner_atoms": 36, "of_which_a_hole_counts_in_the_mean": 3, "shift_eV": "the zero", "O 1s binding energy from the valence edge of Si, eV": {"HSE06": 532.2, "r²SCAN": 532.53, "PBEsol": 532.69}, "standard_deviation_of_their_initial_state_shifts_in_PBEsol_eV": 0.14, "slope_of_the_layer's_initial_state_shifts_along_z_in_PBEsol_eV_per_nm": -0.05, "part of the line that is screening by the other layers, in the continuum model, eV": -0.22}], "the_same_atoms_in_the_clean_stack": [{"atom": "Si170", "place": "1.6 Å into the amorphous SiO₂ from interface 2", "bonds_angstrom": {"O193": 1.617, "O259": 1.619, "O237": 1.632, "N145": 1.707}, "iao_charge": 1.75, "Si 2p shift, eV": {"HSE06": 3.35, "r²SCAN": 3.46, "PBEsol": 3.09}, "parts_of_PBEsol's_shift_eV": {"initial_state": 1.26, "final_state": 1.83}}, {"atom": "Si167", "place": "2.2 Å into the amorphous SiO₂ from interface 2", "bonds_angstrom": {"O257": 1.605, "O261": 1.627, "O224": 1.634, "N145": 1.703}, "iao_charge": 1.76, "Si 2p shift, eV": {"HSE06": 3.41, "r²SCAN": 3.53, "PBEsol": 3.16}, "parts_of_PBEsol's_shift_eV": {"initial_state": 1.23, "final_state": 1.93}}, {"atom": "O242", "place": "0.8 Å into the amorphous SiO₂ from interface 2", "bonds_angstrom": {"Si154": 1.618, "Si4": 1.638}, "bond_angles_degrees": [154], "iao_charge": -0.91, "O 1s shift, eV": {"HSE06": -0.66, "r²SCAN": -0.66, "PBEsol": -0.65}, "parts_of_PBEsol's_shift_eV": {"initial_state": 0.16, "final_state": -0.81}}], "with_the_defect": [{"charge": "0", "net_spin_moment_mu_B": 0, "Fermi levels at which our DFT code's HSE06 has it lowest of the charges that stayed at the defect, in eV over the valence edge of Si where that layer comes nearest, in a gap of 1.13 eV": [0.0, 1.13], "place": "1.9 Å into the amorphous SiO₂ from interface 2", "new_bonds_angstrom": {"Si167–O263": 1.63, "Si170–O263": 1.63}, "atoms_with_a_hole": [{"atom": "O263", "which": "added", "place": "1.9 Å into the amorphous SiO₂ from interface 2", "bonds_angstrom": {"Si167": 1.629, "Si170": 1.631}, "bond_angles_degrees": [135], "iao_charge": -0.92, "O 1s shift, eV": {"HSE06": -0.28, "r²SCAN": -0.29, "PBEsol": -0.29}, "parts_of_PBEsol's_shift_eV": {"initial_state": 0.0, "final_state": -0.29}}, {"atom": "Si170", "which": "bonded to the added O", "place": "1.6 Å into the amorphous SiO₂ from interface 2", "bonds_angstrom": {"O193": 1.61, "O259": 1.612, "O237": 1.63, "O263": 1.631}, "iao_charge": 1.82, "Si 2p shift, eV": {"HSE06": 3.78, "r²SCAN": 3.9, "PBEsol": 3.49}, "parts_of_PBEsol's_shift_eV": {"initial_state": 1.59, "final_state": 1.9}, "change_eV": {"HSE06": 0.43, "r²SCAN": 0.43, "PBEsol": 0.4}, "parts_of_PBEsol's_change_eV": {"initial_state": 0.32, "final_state": 0.08}}, {"atom": "Si167", "which": "bonded to the added O", "place": "2.2 Å into the amorphous SiO₂ from interface 2", "bonds_angstrom": {"O257": 1.605, "O261": 1.622, "O224": 1.623, "O263": 1.629}, "iao_charge": 1.83, "Si 2p shift, eV": {"HSE06": 3.86, "r²SCAN": 3.98, "PBEsol": 3.58}, "parts_of_PBEsol's_shift_eV": {"initial_state": 1.55, "final_state": 2.03}, "change_eV": {"HSE06": 0.45, "r²SCAN": 0.45, "PBEsol": 0.42}, "parts_of_PBEsol's_change_eV": {"initial_state": 0.32, "final_state": 0.1}}, {"atom": "O242", "which": "3.3 Å from the defect's centre", "place": "0.7 Å into the amorphous SiO₂ from interface 2", "bonds_angstrom": {"Si154": 1.609, "Si4": 1.625}, "bond_angles_degrees": [158], "iao_charge": -0.9, "O 1s shift, eV": {"HSE06": -0.81, "r²SCAN": -0.81, "PBEsol": -0.8}, "parts_of_PBEsol's_shift_eV": {"initial_state": -0.04, "final_state": -0.76}, "change_eV": {"HSE06": -0.15, "r²SCAN": -0.14, "PBEsol": -0.15}, "parts_of_PBEsol's_change_eV": {"initial_state": -0.2, "final_state": 0.05}}], "near_atoms_angstrom": {"O263": [0.0, 0.0, 0.0], "Si167": [1.07, 1.2, -0.27], "Si170": [0.12, -1.6, 0.28], "O257": [2.5, 0.49, -0.42], "O259": [0.01, -2.36, -1.13], "O237": [1.53, -1.85, 1.06], "O261": [0.67, 2.06, -1.59], "O224": [1.19, 2.21, 1.0], "O193": [-1.03, -2.23, 1.21], "O188": [-0.91, 1.51, 2.27], "Si9": [0.61, 2.02, 2.52], "O242": [-3.03, 0.43, 1.21], "O231": [-0.41, -0.97, -3.32], "Si156": [0.39, -2.21, -2.7], "O256": [-2.14, 0.92, -2.66], "Si4": [-2.37, 0.9, 2.62], "Si8": [2.56, -1.44, 2.28]}, "PBEsol's initial-state changes of the near atoms' lines, with no hole, eV": {"Si167 2p": 0.32, "Si170 2p": 0.32, "O257 1s": 0.03, "O259 1s": 0.15, "O237 1s": 0.06, "O261 1s": 0.12, "O224 1s": 0.09, "O193 1s": 0.1, "O188 1s": -0.03, "Si9 2p": 0.03, "O242 1s": -0.2, "O231 1s": 0.01, "Si156 2p": 0.07, "O256 1s": -0.09, "Si4 2p": -0.09, "Si8 2p": 0.01}}], "agreement_of_the_functionals_on_the_changes": {"margin": 0.1, "all methods": {"on_each_atom's_sign": {"agree": 3, "disagree": 0}, "on_each_pair's_order": {"agree": 2, "disagree": 0, "too_close_to_tell": 1}}, "r²SCAN against HSE06": {"on_each_atom's_sign": {"agree": 3, "disagree": 0}, "on_each_pair's_order": {"agree": 2, "disagree": 0, "too_close_to_tell": 1}, "mean_difference": 0.00333, "mean_absolute_difference_as_percent_of_the_mean_size": 1.0, "mean_absolute_difference_in_changes_between_atoms_as_percent_of_their_mean_size": 1.7}, "PBEsol against HSE06": {"on_each_atom's_sign": {"agree": 3, "disagree": 0}, "on_each_pair's_order": {"agree": 2, "disagree": 0, "too_close_to_tell": 1}, "mean_difference": -0.02, "mean_absolute_difference_as_percent_of_the_mean_size": 5.8, "mean_absolute_difference_in_changes_between_atoms_as_percent_of_their_mean_size": 5.0}}, "median minutes for one hole on 32 CPUs, with each functional starting from the last one's orbitals": {"PBEsol": 4.2, "r²SCAN": 5.4, "HSE06": 22.6}, "run_times": ["single points of the ground state in VASP, in PBEsol, then r²SCAN, then HSE06, 2 runs (261 to 262 atoms): 2,195 to 2,719 s each on 32 vCPUs (AMD EPYC, Intel Xeon).", "single points with a core hole in VASP, in PBEsol, then r²SCAN, then HSE06, 14 runs (261 to 262 atoms): 1,127 to 2,740 s each on 32 vCPUs (AMD EPYC, Intel Xeon)."]}